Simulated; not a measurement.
{"material": "amorphous SiO₂/largely crystalline HfO₂ with an oxide layer of 75% Dy and 25% B", "family": "dipole layers between amorphous silica and largely crystalline hafnia", "design": {"dopant": "Dy", "codopant": "B", "share": 25}, "added_cations_1e14_per_cm2": {"B": 1.81, "Dy": 5.44}, "method": "Learned potentials made this structure. NEP89 quenched the two films, and PET-MAD relaxed them, and then, with every mass set to 25 u, melted the middle of the stack at 5000 K, held it at 3200 K for 4.5 ps, cooled it to 1400 K in 9 ps and then to 100 K, and relaxed it. r²SCAN in our DFT code at 500 eV (PAW, Γ point, dipole correction) then relaxed it for up to 12 steps, towards 0.12 eV/Å. Atoms tagged 0 stayed where the potentials put them, and those tagged 2 moved as one body. The undoped stacks' and crystalline oxides' values were calculated beforehand in our DFT code, with the same PAW files. A threshold shift is the vacuum step of a blank, which is the same stack with a layer of HfO₂, less this stack's. The learned potential is poor for open 4f shells, so it melted Y in place of Dy, and only the DFT relaxation tells the two apart. There Dy is trivalent, with its 4f electrons held in the core, so their levels are left out of the gap.", "check_against_measurements": "This method missed its check: for six elements, differences between mean shifts were 0.32 V off, where 0.25 was allowed and predicting no change gives 0.44. That supports a large change's direction, and not its size. The other quantities are unchecked. No measured shift was compared for B. Measured with Dy alone, in other stacks: about −0.25 V from a 1 nm cap, of which an unknown share reached the interface (Van Elshocht et al., Journal of Vacuum Science and Technology B 27, 209, 2009).", "limits": "There is no silicon channel, gate metal or fixed charge, and the layer was put at the interface by hand. The potentials have no explicit long-range electrostatics. PET-MAD's energies favour large dipoles more than r²SCAN's do, so it probably exaggerates differences between layers. The slab's free faces can set its gap. The melt's height is fixed by an assumed volume for each oxide, which the added thickness mostly repeats.", "note": "This is one small glass. Its step scatters from glass to glass by 0.6 to 1.2 V, depending on the layer, so only the mean of many is a prediction. A state's shares are as our DFT code divides it among the atoms, and another division would give other shares.", "caution": "Some of these results are doubtful; see the notes after them.", "zero_of_the_shifts": "The blank only adds HfO₂ to HfO₂, which should shift nothing, yet its vacuum step lies 0.26 ± 0.05 V from that of the stack with no layer, for an unknown cause. So the zero of these shifts is unsure by about that much, and those from the blank were mostly more negative than the measured ones. This layer's mean shift is negative from the blank and positive from the stack with no layer, so the calculation doesn't show which way it moves a threshold.", "threshold_shift_of_all_cells_V": {"mean": -0.259, "standard_error": 0.069, "cells": 128, "mean_from_the_stack_with_no_layer": 0.006}, "r2SCAN": {"vacuum_step_hafnia_less_silica_eV": -0.101, "slab_gap_eV": 4.306, "highest_filled_state_shares": {"O": 0.95, "Si": 0.0, "Hf": 0.05, "B": 0.0, "Dy": 0.0}, "lowest_empty_state_shares": {"O": 0.65, "Si": 0.21, "Hf": 0.04, "B": 0.01, "Dy": 0.09}, "threshold_shift_V": -1.317, "largest_force_left_eV_per_angstrom": 0.092, "dopants": {"B": {"effective_coordination_number": 2.97, "oxygen_bond_angstrom": 1.364, "share_of_its_oxygens_on_Si": 0.5, "share_of_its_oxygens_on_Hf": 0.5}, "Dy": {"effective_coordination_number": 5.47, "oxygen_bond_angstrom": 2.263, "share_of_its_oxygens_on_Si": 0.62, "share_of_its_oxygens_on_Hf": 0.58}}, "Si_O_Si_bridges": 37, "oxygens_on_one_Si": 22, "O_O_bonds": 0}, "structure_from_the_learned_potentials": {"cell_angstrom": [10.5, 10.5, 29.0], "elements": "O O O O O O Si O O O O O Si Si O O Si O O Si O O Si Si O O O Si O Si Si O O O O O Si O O O Si O O Si Si Si O Si Si Si Si Si O O Si Si O O O O O Si O O Si O O O O O O O Hf O Hf Hf O Hf Hf Hf O Hf O O O O O O O Hf Hf O Hf Hf O O O O Hf O O O Hf O O O O Hf O O O O O Hf O O O Hf Hf Hf O Hf O O O Hf Hf O O O O O O O O O O Hf Hf O O O Hf O O O B Dy O O O O O Dy Dy O Dy Dy O O O Dy B O", "tags": "11011101000011110100001111110101011001101010001011111001111110011000000121112121222212212121211121221121211211122111211112222122112212222121112211111111111111111111", "positions_angstrom": [[9.834, 2.081, 14.552], [7.612, 7.998, 13.964], [5.738, 10.232, 6.24], [3.868, 1.406, 17.956], [3.851, 9.733, 15.761], [4.044, 0.835, 10.901], [6.43, 6.566, 7.468], [9.908, 7.447, 12.422], [1.25, 0.537, 7.353], [0.655, 1.933, 5.233], [3.642, 8.702, 6.678], [6.142, 5.999, 8.99], [6.258, 3.174, 12.857], [5.184, 6.927, 9.943], [10.064, 1.31, 9.019], [6.536, 9.63, 12.207], [0.728, 7.141, 7.869], [2.212, 1.79, 9.424], [9.621, 7.134, 5.323], [8.644, 1.46, 8.208], [10.139, 5.967, 7.627], [3.02, 0.403, 5.56], [3.09, 6.302, 11.978], [7.407, 9.572, 13.602], [5.632, 7.246, 15.555], [6.761, 3.515, 11.358], [8.235, 8.739, 10.785], [0.289, 4.91, 14.901], [0.461, 9.756, 5.128], [2.646, 10.235, 14.786], [0.999, 1.764, 8.39], [4.546, 6.185, 11.217], [2.16, 6.698, 7.217], [0.908, 7.367, 9.513], [9.0, 4.596, 10.314], [4.944, 6.432, 6.754], [1.363, 0.512, 5.737], [7.845, 2.38, 9.3], [9.038, 9.83, 13.089], [7.773, 0.113, 7.981], [3.25, 0.524, 9.526], [8.379, 9.39, 5.811], [5.435, 4.407, 13.513], [7.14, 9.61, 6.868], [4.124, 10.233, 6.618], [3.674, 7.267, 7.389], [5.467, 1.767, 12.893], [10.28, 2.947, 6.218], [9.495, 8.895, 11.808], [6.046, 7.852, 17.0], [1.586, 8.564, 10.485], [8.204, 3.255, 10.628], [9.829, 4.532, 13.534], [0.056, 8.493, 7.274], [9.87, 8.713, 5.821], [3.926, 1.4, 12.434], [3.121, 2.747, 12.736], [0.336, 9.423, 11.077], [3.375, 6.096, 13.57], [7.578, 3.241, 13.845], [9.117, 2.532, 11.862], [9.252, 5.818, 6.27], [8.962, 2.128, 6.756], [5.948, 8.265, 10.398], [9.134, 2.959, 13.433], [9.746, 4.379, 5.627], [3.961, 7.389, 8.984], [6.796, 8.162, 7.532], [7.65, 5.815, 6.676], [4.055, 0.388, 8.111], [0.745, 3.134, 7.533], [2.462, 9.614, 9.666], [5.168, 6.626, 22.342], [10.385, 4.41, 19.209], [3.528, 4.006, 14.278], [8.712, 5.657, 17.534], [5.167, 2.742, 23.816], [6.662, 8.086, 19.819], [3.417, 4.037, 23.446], [8.678, 10.383, 17.872], [1.668, 2.742, 23.818], [6.919, 9.289, 23.443], [10.418, 0.259, 22.057], [6.918, 2.788, 21.861], [7.136, 1.293, 17.928], [5.17, 7.994, 23.813], [5.167, 10.434, 23.868], [0.834, 6.386, 14.857], [3.416, 2.787, 21.861], [0.55, 2.347, 16.151], [3.418, 9.288, 23.443], [8.515, 6.87, 20.268], [6.915, 4.038, 23.445], [0.087, 2.487, 19.576], [2.578, 9.362, 19.073], [3.235, 5.185, 18.783], [3.418, 0.26, 22.054], [1.67, 3.301, 17.67], [8.666, 6.624, 22.343], [10.421, 8.038, 21.857], [10.48, 9.776, 18.854], [8.757, 1.716, 20.146], [10.418, 9.286, 23.444], [1.754, 1.475, 20.155], [3.419, 5.51, 22.056], [4.596, 7.688, 17.705], [4.275, 2.652, 15.621], [1.667, 6.624, 22.341], [2.014, 5.223, 11.497], [10.134, 6.928, 18.118], [5.0, 9.29, 19.817], [8.668, 7.993, 23.814], [8.667, 10.435, 23.872], [6.91, 2.388, 19.598], [2.067, 7.296, 17.43], [10.1, 4.407, 16.326], [10.419, 2.786, 21.863], [10.062, 8.071, 19.806], [1.364, 5.56, 18.407], [3.6, 0.465, 19.65], [8.239, 9.309, 19.517], [5.169, 1.375, 22.343], [3.419, 8.037, 21.859], [1.667, 5.184, 23.869], [5.167, 5.184, 23.87], [3.676, 3.537, 17.448], [1.668, 1.374, 22.345], [8.669, 2.743, 23.818], [5.566, 3.547, 18.278], [7.718, 4.14, 18.639], [8.664, 5.184, 23.872], [6.916, 5.51, 22.056], [1.515, 6.871, 20.069], [6.921, 8.039, 21.858], [1.667, 7.992, 23.812], [6.92, 0.262, 22.055], [1.669, 10.433, 23.871], [3.542, 7.582, 19.424], [10.417, 4.038, 23.447], [5.201, 6.71, 20.258], [5.281, 1.483, 20.269], [1.759, 0.813, 15.69], [8.67, 1.375, 22.346], [10.415, 5.51, 22.058], [9.674, 9.515, 16.377], [3.524, 5.051, 16.076], [6.902, 8.885, 11.128], [6.944, 5.913, 14.571], [1.476, 3.779, 14.809], [6.89, 0.086, 14.693], [6.66, 9.345, 17.158], [2.438, 7.793, 11.627], [10.02, 1.625, 17.732], [10.474, 5.623, 11.396], [5.513, 0.693, 16.294], [6.877, 4.718, 16.533], [9.857, 8.072, 14.726], [1.341, 9.415, 17.243], [1.672, 8.918, 14.824], [8.7, 6.445, 15.71], [7.103, 7.005, 17.973], [3.289, 7.205, 15.6], [6.644, 4.176, 17.732], [3.234, 0.228, 13.363]]}, "structure_after_r2SCAN": {"cell_angstrom": [10.5, 10.5, 29.0], "elements": "O O O O O O Si O O O O O Si Si O O Si O O Si O O Si Si O O O Si O Si Si O O O O O Si O O O Si O O Si Si Si O Si Si Si Si Si O O Si Si O O O O O Si O O Si O O O O O O O Hf O Hf Hf O Hf Hf Hf O Hf O O O O O O O Hf Hf O Hf Hf O O O O Hf O O O Hf O O O O Hf O O O O O Hf O O O Hf Hf Hf O Hf O O O Hf Hf O O O O O O O O O O Hf Hf O O O Hf O O O B Dy O O O O O Dy Dy O Dy Dy O O O Dy B O", "tags": "11011101000011110100001111110101011001101010001011111001111110011000000121112121222212212121211121221121211211122111211112222122112212222121112211111111111111111111", "positions_angstrom": [[9.744, 1.931, 14.382], [7.561, 7.89, 13.823], [5.738, 10.232, 6.24], [3.751, 1.191, 17.779], [3.786, 9.54, 15.631], [4.077, 0.729, 10.838], [6.43, 6.566, 7.468], [9.86, 7.376, 12.258], [1.25, 0.537, 7.353], [0.655, 1.933, 5.233], [3.642, 8.702, 6.678], [6.142, 5.999, 8.99], [6.194, 3.082, 12.755], [5.197, 6.945, 9.929], [10.059, 1.322, 9.018], [6.551, 9.627, 12.127], [0.728, 7.141, 7.869], [2.208, 1.762, 9.424], [9.621, 7.134, 5.323], [8.644, 1.46, 8.208], [10.139, 5.967, 7.627], [3.02, 0.403, 5.56], [3.083, 6.227, 11.874], [7.4, 9.483, 13.527], [5.537, 7.058, 15.347], [6.676, 3.472, 11.263], [8.253, 8.799, 10.664], [0.241, 4.731, 14.744], [0.461, 9.756, 5.128], [2.593, 10.044, 14.648], [0.999, 1.764, 8.39], [4.59, 6.203, 11.212], [2.16, 6.698, 7.217], [0.89, 7.356, 9.5], [8.947, 4.567, 10.277], [4.944, 6.432, 6.754], [1.363, 0.512, 5.737], [7.787, 2.393, 9.21], [9.033, 9.729, 13.04], [7.773, 0.113, 7.981], [3.229, 0.48, 9.503], [8.379, 9.39, 5.811], [5.347, 4.291, 13.402], [7.14, 9.61, 6.868], [4.124, 10.233, 6.618], [3.674, 7.267, 7.389], [5.446, 1.658, 12.824], [10.28, 2.947, 6.218], [9.489, 8.865, 11.721], [5.935, 7.653, 16.8], [1.584, 8.534, 10.473], [8.13, 3.232, 10.554], [9.792, 4.389, 13.362], [0.056, 8.493, 7.274], [9.87, 8.713, 5.821], [3.912, 1.269, 12.367], [3.073, 2.602, 12.61], [0.361, 9.418, 11.074], [3.291, 5.934, 13.451], [7.526, 3.187, 13.713], [9.012, 2.408, 11.723], [9.252, 5.818, 6.27], [8.962, 2.128, 6.756], [5.968, 8.29, 10.311], [9.063, 2.843, 13.286], [9.746, 4.379, 5.627], [3.961, 7.389, 8.984], [6.796, 8.162, 7.532], [7.65, 5.815, 6.676], [4.055, 0.388, 8.111], [0.745, 3.134, 7.533], [2.434, 9.574, 9.608], [5.082, 6.336, 22.112], [10.321, 4.178, 19.036], [3.455, 3.853, 14.162], [8.61, 5.47, 17.355], [5.082, 2.452, 23.585], [6.551, 7.851, 19.61], [3.332, 3.748, 23.215], [8.601, 10.172, 17.712], [1.582, 2.453, 23.587], [6.833, 8.999, 23.213], [10.332, -0.031, 21.827], [6.832, 2.498, 21.631], [7.047, 1.07, 17.744], [5.085, 7.704, 23.583], [5.082, 10.144, 23.637], [0.791, 6.202, 14.66], [3.33, 2.497, 21.63], [0.47, 2.144, 15.971], [3.332, 8.998, 23.213], [8.433, 6.588, 20.02], [6.83, 3.748, 23.215], [0.007, 2.255, 19.379], [2.494, 9.122, 18.904], [3.137, 4.959, 18.612], [3.332, -0.03, 21.823], [1.582, 3.065, 17.486], [8.58, 6.334, 22.113], [10.336, 7.749, 21.626], [10.393, 9.554, 18.691], [8.668, 1.449, 19.91], [10.332, 8.996, 23.214], [1.661, 1.214, 19.935], [3.333, 5.221, 21.826], [4.493, 7.457, 17.503], [4.204, 2.491, 15.472], [1.582, 6.334, 22.111], [2.05, 5.175, 11.259], [10.065, 6.701, 17.889], [4.912, 9.042, 19.63], [8.583, 7.703, 23.584], [8.582, 10.145, 23.642], [6.828, 2.177, 19.402], [1.97, 7.113, 17.265], [10.067, 4.238, 16.173], [10.333, 2.496, 21.633], [9.97, 7.813, 19.592], [1.268, 5.322, 18.171], [3.51, 0.226, 19.466], [8.16, 9.03, 19.307], [5.083, 1.085, 22.112], [3.333, 7.748, 21.628], [1.582, 4.894, 23.638], [5.082, 4.894, 23.64], [3.587, 3.329, 17.313], [1.582, 1.084, 22.114], [8.584, 2.454, 23.588], [5.505, 3.327, 18.055], [7.673, 3.885, 18.377], [8.578, 4.894, 23.641], [6.831, 5.22, 21.825], [1.417, 6.609, 19.859], [6.836, 7.749, 21.627], [1.582, 7.703, 23.582], [6.835, -0.028, 21.825], [1.583, 10.144, 23.64], [3.437, 7.321, 19.236], [10.331, 3.748, 23.217], [5.122, 6.443, 20.023], [5.216, 1.225, 20.039], [1.687, 0.616, 15.53], [8.584, 1.086, 22.116], [10.33, 5.221, 21.827], [9.604, 9.301, 16.225], [3.35, 4.865, 15.955], [6.924, 8.918, 11.033], [6.89, 5.78, 14.373], [1.4, 3.58, 14.618], [6.886, -0.013, 14.624], [6.543, 9.137, 16.987], [2.439, 7.74, 11.59], [9.939, 1.399, 17.527], [10.483, 5.546, 11.318], [5.431, 0.525, 16.174], [6.787, 4.512, 16.299], [9.812, 7.882, 14.589], [1.272, 9.246, 17.096], [1.62, 8.73, 14.65], [8.649, 6.238, 15.509], [6.999, 6.786, 17.738], [3.202, 7.035, 15.461], [6.588, 3.936, 17.486], [3.223, 0.076, 13.255]]}, "notes_on_the_results": {"known_limit": "Where our DFT code holds a lanthanide's 4f shell in the core, it uses pslibrary's PAW files with an added f projector. That projector was set by agreement with VASP, so a repeat in VASP isn't wholly independent. "}, "run_times": ["melt and quench of 2 cells with the learned potential PET-MAD, 64 runs (164 atoms): 3,274 to 5,510 s each on 4 vCPUs (AMD EPYC).", "r²SCAN relaxation in our DFT code, 128 runs (164 atoms): 138 to 979 s each on 16 vCPUs (AMD EPYC, Intel Xeon).", "HSE06 single point in our DFT code, 4 runs (164 atoms): 504 to 807 s each on 16 vCPUs (AMD EPYC)."]}